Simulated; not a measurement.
{"material": "amorphous SiO₂/largely crystalline HfO₂ with an oxide layer of 75% Y and 25% Eu", "family": "dipole layers between amorphous silica and largely crystalline hafnia", "design": {"dopant": "Y", "codopant": "Eu", "share": 25}, "added_cations_1e14_per_cm2": {"Eu": 1.81, "Y": 5.44}, "method": "Learned potentials made this structure. NEP89 quenched the two films, and PET-MAD relaxed them, and then, with every mass set to 25 u, melted the middle of the stack at 5000 K, held it at 3200 K for 4.5 ps, cooled it to 1400 K in 9 ps and then to 100 K, and relaxed it. r²SCAN in VASP at 420 eV (PAW, Γ point, dipole correction) then relaxed it for up to 12 steps, towards 0.12 eV/Å. Atoms tagged 0 stayed where the potentials put them, and those tagged 2 moved as one body. A threshold shift is the vacuum step of a blank, which is the same stack with a layer of HfO₂, less this stack's. The learned potential is poor for open 4f shells, so it melted Y in place of Eu, and only the DFT relaxation tells the two apart. There Eu is trivalent, with its 4f electrons held in the core, so their levels are left out of the gap. Our DFT code has no PAW file of Eu, Gd or Yb with 4f in the core, so VASP calculated these cells. The undoped ones are our DFT code's.", "check_against_measurements": "This method missed its check: for six elements, differences between mean shifts were 0.32 V off, where 0.25 was allowed and predicting no change gives 0.44. That supports a large change's direction, and not its size. The other quantities are unchecked. No measured shift was compared for Eu. Measured with Y alone, in other stacks: −0.14 V for 0.1 nm of its oxide, and −0.22 V for 0.7 nm (Zheng et al., IEEE Transactions on Electron Devices, 2022).", "limits": "There is no silicon channel, gate metal or fixed charge, and the layer was put at the interface by hand. The potentials have no explicit long-range electrostatics. PET-MAD's energies favour large dipoles more than r²SCAN's do, so it probably exaggerates differences between layers. The slab's free faces can set its gap. The melt's height is fixed by an assumed volume for each oxide, which the added thickness mostly repeats.", "note": "This is one small glass. Its step scatters from glass to glass by 0.6 to 1.2 V, depending on the layer, so only the mean of many is a prediction. A state's shares are of its weight inside VASP's PAW spheres, and another division would give other shares.", "zero_of_the_shifts": "The blank only adds HfO₂ to HfO₂, which should shift nothing, yet its vacuum step lies 0.26 ± 0.05 V from that of the stack with no layer, for an unknown cause. So the zero of these shifts is unsure by about that much, and those from the blank were mostly more negative than the measured ones.", "threshold_shift_of_all_cells_V": {"mean": -0.601, "standard_error": 0.073, "cells": 128, "mean_from_the_stack_with_no_layer": -0.336}, "r2SCAN": {"vacuum_step_hafnia_less_silica_eV": -0.796, "slab_gap_eV": 4.231, "highest_filled_state_shares": {"Si": 0.0, "O": 0.88, "Hf": 0.06, "Y": 0.04, "Eu": 0.02}, "lowest_empty_state_shares": {"Si": 0.0, "O": 0.14, "Hf": 0.86, "Y": 0.0, "Eu": 0.0}, "threshold_shift_V": -0.596, "largest_force_left_eV_per_angstrom": 0.227, "dopants": {"Eu": {"effective_coordination_number": 4.62, "oxygen_bond_angstrom": 2.27, "share_of_its_oxygens_on_Si": 0.3, "share_of_its_oxygens_on_Hf": 0.7}, "Y": {"effective_coordination_number": 5.68, "oxygen_bond_angstrom": 2.278, "share_of_its_oxygens_on_Si": 0.31, "share_of_its_oxygens_on_Hf": 0.72}}, "Si_O_Si_bridges": 44, "oxygens_on_one_Si": 8, "O_O_bonds": 0}, "structure_from_the_learned_potentials": {"cell_angstrom": [10.5, 10.5, 29.0], "elements": "Si O O O O O O O O O Si Si O Si O O O O O Si O O Si Si Si O O Si O O O O O Si Si Si Si O O O Si O Si O O Si O Si O O O O O O O Si Si O O Si O Si Si O O Si O O O O O Si Hf Hf O Hf Hf O O O Hf O Hf O O O O O O O O O O O Hf Hf O O O O O O O O O O O Hf O O O Hf O Hf Hf O Hf O O Hf O Hf Hf O O Hf O O Hf O O Hf Hf O Hf O O O Hf O Hf O O Hf O O Y Eu O O O Y O Eu Y O Y O O O Y Y O O", "tags": "01001000000011111010000110011010001111010101011010101011001001100001111011121212221222222221112211222112122112121211121212221112211121211112122111111111111111111111", "positions_angstrom": [[1.001, 0.464, 6.148], [0.767, 9.127, 9.799], [0.733, 9.462, 5.522], [10.414, 1.648, 5.807], [3.522, 2.958, 12.728], [9.079, 9.995, 8.486], [3.467, 5.588, 7.361], [7.79, 6.24, 5.16], [2.524, 7.428, 5.535], [0.857, 7.606, 7.473], [3.625, 1.691, 6.612], [9.263, 5.832, 5.743], [9.734, 0.367, 12.866], [4.091, 9.522, 11.803], [1.748, 1.042, 11.908], [6.7, 1.313, 12.226], [7.05, 6.517, 11.578], [1.061, 4.887, 7.71], [2.959, 8.523, 12.236], [0.24, 6.236, 8.103], [2.949, 3.075, 7.099], [9.174, 3.035, 7.84], [0.988, 7.881, 5.871], [7.57, 5.018, 11.163], [2.374, 5.269, 10.744], [4.939, 6.402, 5.212], [7.831, 2.153, 5.782], [0.147, 1.232, 11.83], [10.212, 6.664, 9.569], [4.55, 7.909, 7.293], [5.169, 1.968, 10.08], [6.599, 3.22, 7.84], [0.977, 0.293, 7.754], [2.572, 4.368, 7.973], [6.434, 2.352, 11.059], [0.073, 10.375, 9.062], [10.45, 4.376, 12.313], [7.498, 8.95, 10.383], [10.41, 6.859, 5.151], [5.594, 8.704, 11.997], [3.802, 6.824, 6.328], [7.762, 2.369, 10.076], [9.294, 2.764, 6.216], [7.835, 4.839, 9.566], [5.089, 1.95, 5.944], [6.374, 7.808, 10.882], [2.971, 4.326, 9.547], [7.906, 3.385, 8.817], [0.933, 4.555, 11.037], [3.947, 0.714, 7.846], [4.028, 0.311, 12.83], [9.305, 6.053, 7.367], [10.325, 1.005, 10.238], [6.349, 5.993, 7.322], [2.091, 6.784, 10.172], [2.905, 1.522, 12.963], [7.565, 9.588, 8.816], [6.233, 4.165, 5.386], [0.198, 7.68, 11.959], [6.339, 5.727, 5.716], [6.504, 0.295, 8.59], [4.943, 0.621, 9.166], [0.689, 7.642, 10.449], [2.498, 0.951, 5.701], [7.126, 8.416, 7.797], [6.422, 2.822, 6.253], [9.533, 4.225, 5.491], [8.902, 4.754, 11.986], [5.572, 7.262, 9.609], [3.191, 5.558, 12.116], [4.318, 10.027, 10.22], [5.906, 7.376, 8.028], [7.243, 10.481, 18.504], [10.464, 0.171, 18.277], [7.179, 3.833, 20.15], [8.941, 6.91, 23.421], [5.548, 7.742, 19.666], [1.937, 8.164, 21.836], [0.63, 3.459, 16.022], [1.94, 0.19, 22.031], [3.69, 9.577, 22.32], [5.44, 8.165, 21.838], [6.207, 2.317, 16.143], [0.193, 5.76, 23.844], [3.69, 2.954, 23.791], [8.94, 5.438, 22.034], [0.19, 8.2, 23.793], [5.438, 2.914, 21.835], [7.186, 2.952, 23.79], [7.189, 8.203, 23.796], [3.691, 0.514, 23.845], [2.106, 1.504, 14.434], [7.357, 6.733, 19.68], [5.88, 3.418, 17.784], [3.69, 4.325, 22.32], [0.19, 9.575, 22.322], [4.656, 3.038, 15.186], [3.084, 1.269, 16.852], [0.19, 2.952, 23.789], [7.189, 0.513, 23.849], [1.94, 2.915, 21.835], [0.448, 1.762, 19.381], [7.031, 9.289, 14.564], [3.691, 5.763, 23.847], [3.745, 4.154, 20.257], [8.939, 8.165, 21.838], [5.442, 0.189, 22.03], [8.93, 7.988, 19.77], [0.124, 0.449, 16.311], [5.439, 5.439, 22.031], [0.295, 4.19, 20.125], [7.189, 9.575, 22.324], [5.937, 1.058, 19.469], [1.941, 6.91, 23.418], [5.305, 2.915, 19.725], [2.966, 5.097, 15.384], [6.128, 8.292, 15.968], [8.939, 0.188, 22.035], [4.976, 6.462, 18.292], [5.44, 1.66, 23.418], [3.548, 1.634, 19.639], [8.94, 1.661, 23.42], [5.439, 6.91, 23.42], [7.188, 5.764, 23.844], [7.913, 2.607, 15.302], [3.359, 6.905, 16.365], [5.92, 8.928, 18.127], [0.19, 0.513, 23.845], [1.941, 1.662, 23.418], [0.149, 9.386, 20.17], [1.752, 9.618, 18.115], [1.749, 8.134, 19.521], [7.188, 4.326, 22.32], [0.022, 6.896, 19.34], [0.191, 4.326, 22.319], [8.645, 1.441, 18.494], [7.239, 9.309, 20.251], [7.447, 7.042, 16.651], [9.086, 3.096, 19.611], [1.943, 5.44, 22.028], [2.09, 2.935, 19.732], [3.686, 8.204, 23.79], [8.939, 2.914, 21.836], [2.59, 3.078, 16.041], [4.004, 8.916, 16.452], [8.938, 9.286, 18.192], [6.99, 5.43, 17.919], [0.542, 5.186, 17.869], [6.158, 0.476, 16.815], [2.194, 6.801, 18.056], [5.035, 6.78, 15.149], [2.133, 10.067, 15.72], [3.705, 8.851, 19.966], [7.676, 10.032, 12.747], [1.716, 6.98, 13.285], [9.005, 4.394, 18.13], [4.085, 10.467, 18.266], [10.346, 2.723, 12.541], [0.49, 5.14, 13.577], [6.365, 3.948, 11.628], [9.962, 2.09, 14.902], [4.441, 4.646, 13.675], [2.288, 3.826, 17.951], [1.905, 7.831, 15.29]]}, "structure_after_r2SCAN": {"cell_angstrom": [10.5, 10.5, 29.0], "elements": "Si O O O O O O O O O Si Si O Si O O O O O Si O O Si Si Si O O Si O O O O O Si Si Si Si O O O Si O Si O O Si O Si O O O O O O O Si Si O O Si O Si Si O O Si O O O O O Si Hf Hf O Hf Hf O O O Hf O Hf O O O O O O O O O O O Hf Hf O O O O O O O O O O O Hf O O O Hf O Hf Hf O Hf O O Hf O Hf Hf O O Hf O O Hf O O Hf Hf O Hf O O O Hf O Hf O O Hf O O Y Eu O O O Y O Eu Y O Y O O O Y Y O O", "tags": "01001000000011111010000110011010001111010101011010101011001001100001111011121212221222222221112211222112122112121211121212221112211121211112122111111111111111111111", "positions_angstrom": [[1.001, 0.464, 6.148], [0.732, 9.133, 9.792], [0.733, 9.462, 5.522], [10.414, 1.648, 5.807], [3.849, 3.042, 12.493], [9.079, 9.995, 8.486], [3.467, 5.588, 7.361], [7.79, 6.24, 5.16], [2.524, 7.428, 5.535], [0.857, 7.606, 7.473], [3.625, 1.691, 6.612], [9.263, 5.832, 5.743], [10.55, 0.31, 12.787], [4.271, 9.457, 11.726], [2.227, 1.212, 11.382], [7.237, 0.968, 12.099], [7.117, 6.335, 11.586], [1.061, 4.887, 7.71], [3.067, 8.81, 12.582], [0.24, 6.236, 8.103], [2.949, 3.075, 7.099], [9.174, 3.035, 7.84], [0.988, 7.881, 5.871], [7.769, 4.876, 11.204], [2.57, 5.385, 10.737], [4.939, 6.402, 5.212], [7.831, 2.153, 5.782], [0.631, 1.309, 11.651], [10.303, 6.633, 9.602], [4.55, 7.909, 7.293], [5.308, 1.784, 10.225], [6.599, 3.22, 7.84], [0.977, 0.293, 7.754], [2.572, 4.368, 7.973], [6.708, 2.076, 11.089], [0.079, 10.384, 9.036], [10.671, 4.366, 12.398], [7.554, 8.818, 10.336], [10.41, 6.859, 5.151], [5.556, 8.437, 11.939], [3.802, 6.824, 6.328], [7.886, 2.266, 9.969], [9.294, 2.764, 6.216], [7.928, 4.803, 9.592], [5.089, 1.95, 5.944], [6.457, 7.645, 10.882], [3.023, 4.383, 9.531], [7.906, 3.385, 8.817], [1.126, 4.775, 11.151], [3.947, 0.714, 7.846], [4.512, 0.385, 12.484], [9.305, 6.053, 7.367], [10.436, 1.038, 10.191], [6.349, 5.993, 7.322], [2.205, 6.94, 10.273], [3.35, 1.554, 12.533], [7.565, 9.588, 8.816], [6.233, 4.165, 5.386], [0.232, 7.798, 11.985], [6.339, 5.727, 5.716], [6.504, 0.295, 8.59], [4.953, 0.558, 9.171], [0.73, 7.664, 10.474], [2.498, 0.951, 5.701], [7.126, 8.416, 7.797], [6.422, 2.822, 6.253], [9.533, 4.225, 5.491], [9.126, 4.67, 11.985], [5.642, 7.138, 9.599], [3.495, 5.682, 12.018], [4.353, 9.836, 10.099], [5.906, 7.376, 8.028], [8.446, 10.03, 17.793], [11.699, -0.385, 17.739], [8.41, 3.268, 19.478], [10.197, 6.333, 22.749], [6.795, 7.296, 18.966], [3.193, 7.587, 21.165], [1.603, 3.078, 15.564], [3.196, -0.387, 21.36], [4.946, 9.0, 21.648], [6.696, 7.588, 21.167], [6.974, 1.898, 15.457], [1.449, 5.183, 23.173], [4.946, 2.376, 23.12], [10.196, 4.861, 21.363], [1.446, 7.623, 23.122], [6.694, 2.337, 21.163], [8.442, 2.375, 23.119], [8.445, 7.626, 23.124], [4.947, -0.064, 23.173], [2.647, 1.286, 13.984], [8.55, 6.224, 18.951], [6.904, 2.917, 17.152], [4.946, 3.748, 21.648], [1.446, 8.998, 21.651], [5.528, 2.953, 14.583], [4.429, 0.868, 15.951], [1.447, 2.375, 23.118], [8.445, -0.064, 23.178], [3.196, 2.338, 21.164], [1.677, 1.248, 18.764], [7.998, 8.682, 14.001], [4.947, 5.186, 23.176], [4.984, 3.605, 19.604], [10.195, 7.588, 21.167], [6.698, -0.388, 21.359], [10.126, 7.472, 19.105], [1.312, -0.085, 15.8], [6.695, 4.862, 21.36], [1.519, 3.661, 19.5], [8.446, 8.998, 21.653], [7.158, 0.495, 18.86], [3.198, 6.333, 22.747], [6.517, 2.334, 19.083], [3.665, 4.841, 15.05], [7.212, 7.608, 15.413], [10.195, -0.389, 21.364], [6.181, 6.124, 17.479], [6.697, 1.083, 22.747], [4.746, 1.156, 18.838], [10.196, 1.084, 22.748], [6.696, 6.333, 22.749], [8.444, 5.187, 23.173], [8.734, 2.318, 14.87], [4.409, 6.538, 15.941], [7.174, 8.457, 17.394], [1.447, -0.064, 23.174], [3.197, 1.085, 22.747], [1.35, 8.875, 19.55], [3.03, 9.172, 17.576], [2.995, 7.673, 18.954], [8.445, 3.749, 21.648], [1.236, 6.469, 18.666], [1.447, 3.749, 21.648], [9.901, 0.938, 17.805], [8.442, 8.781, 19.562], [8.588, 6.354, 15.883], [10.34, 2.575, 18.957], [3.199, 4.863, 21.357], [3.297, 2.458, 19.075], [4.942, 7.627, 23.119], [10.195, 2.337, 21.165], [3.587, 2.684, 15.404], [5.131, 8.463, 15.749], [10.128, 8.786, 17.559], [8.178, 4.818, 17.255], [1.717, 4.785, 17.093], [7.287, 0.105, 16.215], [3.505, 6.27, 17.678], [5.967, 6.238, 14.583], [3.257, 9.679, 14.928], [4.983, 8.377, 19.343], [8.671, 9.707, 12.356], [1.905, 6.88, 13.259], [10.191, 3.88, 17.514], [5.283, 9.985, 17.517], [10.788, 2.723, 12.434], [0.64, 5.152, 13.684], [6.663, 3.702, 11.669], [10.81, 1.642, 14.775], [5.083, 4.662, 13.271], [3.446, 3.308, 17.304], [2.754, 7.466, 15.096]]}, "run_times": ["melt and quench of 2 cells with the learned potential PET-MAD, 64 runs (164 atoms): 2,312 to 5,777 s each on 4 vCPUs (AMD EPYC, Intel Xeon).", "r²SCAN relaxation in VASP, 128 runs (164 atoms): 1,114 to 4,416 s each on 16 vCPUs (AMD EPYC, Intel Xeon).", "HSE06 single point in VASP, 4 runs (164 atoms): 1,417 to 2,151 s each on 16 vCPUs (AMD EPYC)."]}